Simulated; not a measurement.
{"formula": "ZnNi2O3(O2)", "space_group": "C2/m", "property": "lattice thermal conductivity", "of": {"temperature_K": 300}, "method": {"name": "harmonic phonons by finite displacements in r²SCAN+U", "program": "Our DFT code for the forces and phonopy 4.13 for the interpolation, with our own scripts for the force constants and sums", "known_error": "In our tests of r²SCAN, 11 of 136 crystals with a measured structure had an imaginary mode, and in 7 crystals whose lowest mode was at 20i to 73i cm⁻¹, VASP's lay within 9 cm⁻¹ of it."}, "notes": ["The electrons are smeared by 0.15 eV, which weakens any anomaly that comes from the Fermi surface.", "r²SCAN can invent an imaginary mode in a magnetic metal: in our test it gave a stable ferromagnet (hcp Co) a large one, in two programs.", "The k-points can move a metal's low modes far: in our tests a denser mesh raised one by half in one metal, and made a large imaginary one real in another.", "The spectrum is that of this magnetic state, and weak moments that the real metal lacks could hide an instability.", "Wavevectors q are in the reciprocal axes of the conventional cell.", "The remaining notes are on the crystal's structure and ground state.", "The crystal's O₂ or O₃ groups have unpaired electrons, which r²SCAN+U spreads into a band. The superoxides of K, Rb and Cs are really insulators (Kováčik et al., 2012, arXiv:1206.1423), and this crystal may well be one too.", "r²SCAN+U can choose the wrong magnetic order, or give one to a crystal that really has none."], "caution": "Some of these results are doubtful; see the notes after them.", "structure": {"cell": {"a": 10.781, "b": 3.811, "c": 10.431, "beta": 105.19}, "sites": [["Zn", "4i", 0.0955, 0, 0.2144], ["Ni", "4i", 0.2573, 0, 0.6006], ["Ni", "4i", 0.2656, 0, 0.9083], ["O", "4i", 0.0902, 0, 0.6461], ["O", "4i", 0.0938, 0, 0.7738], ["O", "4i", 0.1991, 0, 0.0634], ["O", "4i", 0.212, 0, 0.4089], ["O", "4i", 0.3659, 0, 0.7822]], "relaxed_in": "r²SCAN+U (U = 2.4 eV on Ni)", "starting_structure": "a calculated one from the Alexandria database"}, "values": {"conductivity_W_per_m_K": null}, "ground_state": {"method": "r²SCAN+U", "program": "our DFT code", "energy_above_hull_meV_per_atom": 217, "magnetic_order": "antiferromagnetic", "kind_of_order_is_decided_in_this_method": false}, "notes_on_the_results": {"notes": ["No conductivity was calculated, since the Boltzmann equation needs every phonon to be real.", "The imaginary modes weren't calculated again with more k-points, although too few can make one where the bands are steep.", "There are imaginary modes at 2 of the 6 wavevectors that were calculated. The lowest calculated mode is 248i cm⁻¹ at q = (1/2, 1/2, 1/2). It has 65% of its kinetic energy on O and 34% on Ni. O moves furthest. So the crystal, as calculated, would distort at 0 K, unless zero-point motion prevents it. Heat can make such a structure stable, which harmonic phonons can't show.", "The remaining notes are on the crystal's structure and ground state.", "The magnetic order is undecided, since the lowest states are too close to rank with confidence."]}, "run_times": {"this_property": ["Our DFT code, r²SCAN+U single point, 129 runs (spin-polarised): from 39 s (32 atoms, 120 k-points) to 5.3 min (64 atoms, 60 k-points) on 16 vCPUs (AMD EPYC), summing to 4.6 h.", "phonopy, phonon spectrum and thermal properties from given force constants (16 atoms): 2 s on 4 vCPUs (AMD EPYC).", "phonopy, phonon density of states from given force constants (16 atoms): 2 s on 4 vCPUs (AMD EPYC).", "Together these used 74 vCPU-hours."]}}